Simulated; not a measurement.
{"formula": "Sn3IrS8", "space_group": "R-3m", "property": "surface energy and work function", "of": {"face": "(1 0 -1 7)", "terminations": ["2 S (out of 3 S), with S (out of 3 S) at 0.97 Å, S at 1.05 Å, SnIr at 1.60 Å, S at 2.16 Å, 2 S (out of 3 S) at 2.25 Å and 2 Sn at 2.73 Å beneath it as cut", "S (out of 3 S), with 2 S (out of 3 S) at 1.29 Å, 2 Sn at 1.76 Å, S (out of 3 S) at 2.25 Å and S at 2.34 Å beneath it as cut"]}, "method": {"name": "r²SCAN+rVV10 on a slab", "program": "dft", "known_error": "In our r²SCAN tests, work functions were 0.2 eV too low on average and up to 0.7 (37 faces of 16 crystals), and five elements' mean surface energies within 21% of measurement; compounds' are untested."}, "notes": ["The surface stress is rough: in our test on one face of a metal, it went from 0.8 to 1.9 N/m with the mesh and the thickness.", "Layers, chains or molecules can stay where the learned potential left them, with forces under the limit, so the outer atoms' moves are unsure.", "The cut isn't flat, but goes round some atoms.", "The cut breaks 4.3 Sn–S (2.56 to 2.58 Å) bonds per nm², for the two new faces together.", "The slab's two sides differ, so its energy and stress are their means, and any pair of numbers is in the order of the terminations.", "The slab is bare and stoichiometric. A learned potential (PET-OMat) chose its cut and starting positions, from which r²SCAN+rVV10 relaxed it, with its middle held. A reconstruction may have been missed, and no other thickness was tried.", "The values leave out spin–orbit coupling."], "caution": "Some of these results are doubtful; see the notes after them.", "structure": {"cell": {"a": 7.305, "c": 16.887}, "sites": [["Sn", "9d", 0.5, 0, 0.5], ["Ir", "3b", 0, 0, 0.5], ["S", "6c", 0, 0, 0.2546], ["S", "18h", 0.1552, 0.8448, 0.5795]], "relaxed_in": "r²SCAN+rVV10", "starting_structure": "a calculated one from the Alexandria database", "slab": {"atoms": 60, "thickness_A": 11.3, "surface_cell": {"a": 7.31, "b": 16.22, "gamma": 103.0}}}, "values": {"mean_surface_energy_J_per_m2": 0.34, "work_function_eV": [6.58, 5.35], "mean_tensile_surface_stress_averaged_over_directions_N_per_m": 0.1, "outer_atoms_move_out_from_slab_middle_A": [{"S": -0.64}, {"S": -0.64}]}, "ground_state": {"method": "r²SCAN+rVV10", "program": "dft", "energy_above_hull_meV_per_atom": 43, "magnetic_order": "none"}, "notes_on_the_results": {"notes": ["Relaxing forms new S–S bonds of 2.12 Å.", "It moves S atoms by up to 2.3 Å, so the values are of a face that has rearranged, and may no longer end as it was cut.", "Another cut of this face gives 0.35 J/m², as the mean of its two sides.", "The remaining notes are on the crystal's structure and ground state.", "The ground state's Fermi level lies about 0.2 eV below a gap of about 1.4 eV, with 1 hole between them for every 12 atoms."]}, "run_times": {"this_property": ["The learned potential PET-OMat, first guess at the structure, which DFT may not use (12 atoms): 12 s on 4 vCPUs (AMD EPYC).", "The learned potential PET-OMat, screening and relaxations of candidate slabs, 2 runs (at most 112 atoms): 42 s (1 face) and 3.0 min (12 faces) on 16 vCPUs (Intel Xeon).", "r²SCAN+rVV10 relaxation in a fixed cell, 3 runs (cell with vacuum): from 8 s (24 atoms, 25 k-points, 5 steps) to 12 min (60 atoms, 15 k-points, 17 steps) on 16 vCPUs, summing to 20 min.", "r²SCAN+rVV10 single point, 5 runs: from 28 s (12 atoms, 768 k-points) to 5.5 min (60 atoms, 32 k-points, cell with vacuum) on 16 vCPUs, summing to 10 min.", "Together these used 9.2 vCPU-hours.", "These runs were for 3 cuts of its faces together."]}}